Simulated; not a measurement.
{"formula": "CoPt5", "space_group": "C2/m", "property": "magnetocrystalline anisotropy and orbital moments", "method": {"name": "r²SCAN with spin–orbit coupling, in the projected form, by second variation, summed by tetrahedra", "program": "dft", "known_error": "On 20 ferromagnetic metals in our tests, given their measured structures and orders, it had the measured easy direction for 16 and the anisotropy constant within a factor of two for 10, but another order can reverse its sign. r²SCAN has no unique form for spins that can tilt. On 60 random magnets with small cells, in the DFT code but with smearing, older PAW data and coarser k-meshes, the spin–orbit part in its multicollinear form, which we trust less, differed from the projected form's by a median of 21%, and had the other sign for 6. In the projected form, second variation came within 10% of self-consistent runs for 56 of the 58 of those that had both."}, "notes": ["The anisotropy field is 2K/M, the magnetic hardness is √(K/μ₀M²), and the bound on the energy product is for a coercivity as large as that field.", "With so heavy an element, second variation can be a third off a self-consistent result.", "The anisotropy is for 0 K, and includes the dipolar energy. We haven't tested the orbital moments against measurements.", "An element's sites are numbered as they come in the structure.", "The remaining notes are on the crystal's structure and ground state.", "r²SCAN puts the magnetic metals Cr, Fe and Co too low in energy beside many of their compounds, so one that has been made can seem unstable, most of all where that element is among its competing phases.", "r²SCAN can give a metal moments that are too large, or that the real one lacks, and can choose the wrong order."], "structure": {"cell": {"a": 9.129, "b": 2.741, "c": 7.83, "beta": 115.32}, "sites": [["Co", "2a", 0, 0, 0], ["Pt", "2c", 0, 0, 0.5], ["Pt", "4i", 0.3371, 0, 0.6785], ["Pt", "4i", 0.3365, 0, 0.1605]], "relaxed_in": "r²SCAN", "starting_structure": "a calculated one from the Alexandria database"}, "values": {"anisotropy_constant_MJ_per_m3": 4.56, "anisotropy_energy_meV_per_magnetic_atom": 2.5, "easy_axis": "[0.08 0 1]", "hard_axis": "b", "direction_is_clear_of_the_k_point_error": true, "anisotropy_field_T": 24, "magnetic_hardness_parameter": 5.04, "bound_on_the_energy_product_kJ_per_m3": 45, "spin_magnetisation_T": 0.48, "orbital_moments_μB": {"spins along [0.08 0 1]": {"Co": 0.069, "Pt1": 0.042, "Pt2": 0.049, "Pt3": 0.073}, "spins along [1 0 0.40]": {"Co": 0.047, "Pt1": 0.041, "Pt2": 0.058, "Pt3": 0.058}}}, "ground_state": {"method": "r²SCAN", "program": "dft", "energy_above_hull_meV_per_atom": 31, "magnetic_order": "ferromagnetic"}, "notes_on_the_results": {"notes": ["Spin–orbit coupling is added to the collinear state by second variation. In r²SCAN the spin moments within atomic spheres are Co 2.30, Pt1 0.23, Pt2 0.29, Pt3 0.32 μB. The magnetic atoms are taken to be those of Co.", "The easiest direction is [0.08 0 1]. Spins along [1 0 0.40] cost 2.52 meV per magnetic atom more, and along b, the hardest, 3.31. The barrier between the first two is K = 4.56 MJ/m³, to within about 0.23 from the k-points and how they are summed.", "In meV per magnetic atom, the energy along [1 0 0.40] less that along [0.08 0 1] is made of +2.28 from spin–orbit coupling in second variation with smearing, +0.25 from removing the smearing and −0.01 from the dipolar fields between the atoms (without a sample's shape). Half the change in each element's spin–orbit energy is Co +0.24, Pt +1.82. That splits what two elements cause together equally between them, and would add up to the first part if second order were exact.", "Orbital moments are means over a site's atoms, projected on orthogonalised (Löwdin) atomic orbitals, in second variation, and positive where parallel to the atom's spin.", "The dipolar part is summed over the spin density of the run without spin–orbit coupling. It leaves out each atom's field on itself, taking an atom to be all the points that lie nearest to it.", "In its projected form, r²SCAN sees the spin density only along the direction that is being tested, so a tilt of the spins away from that direction has no exchange field.", "The finest k-mesh has 11,664 points. The directions' energies are summed on it by tetrahedra, which have no smearing but converge more slowly with the k-mesh. The density, the spin and orbital moments and the elements' shares have a Gaussian smearing of 0.1 eV. The PAW data and the cutoff, of 627 eV, are the defaults of the DFT code."]}, "run_times": {"this_property": ["r²SCAN single point (6 atoms, 432 k-points, spin-polarised): 62 s on 4 vCPUs (Intel Xeon).", "NumPy and SciPy, dipolar sum over the spin density: 3 s on 4 vCPUs (Intel Xeon).", "r²SCAN single point with force-theorem magnetic anisotropy, continued from the converged state, 2 runs (6 atoms, 432 k-points, spin-polarised): 7.0 min (3,456-point k-mesh for the non-self-consistent bands) and 19 min (11,664-point k-mesh for the non-self-consistent bands) on 4 vCPUs (Intel Xeon).", "Together these used 1.8 vCPU-hours."]}}